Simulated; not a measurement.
{"title": "Zn in place of Ga, by its depth in GaP(110)", "sort": "surface segregation", "process": "epitaxy on GaP from the vapour, or its doping, pretreatment or contamination", "equation": "Zn (deep) + Ga (shallow) → Zn (shallow) + Ga (deep)", "surface": "GaP(110): unreconstructed, and the face of cleavage rather than the usual one of growth. It is clean.", "series": [{"series": "surface segregation, as the crystal changes (dopant: Zn; its sublattice: cation sites; face: (110); cover: none)", "what_changes": "the crystal", "here": "GaP"}, {"series": "surface segregation, as the face changes (dopant: Zn; its sublattice: cation sites; crystal: GaP; cover: none)", "what_changes": "the face", "here": "(110)"}, {"series": "surface segregation, as the dopant changes (its sublattice: cation sites; crystal: GaP; face: (110); cover: none)", "what_changes": "the dopant", "here": "Zn"}], "method": {"slab": "The slab has 9 atomic layers, and was built at the bulk's r²SCAN+rVV10 lattice constants. Its lowest layer is held, as is the underside's ending of H. The top's reconstruction and cover were chosen, and weren't tested against others. The dopant was relaxed from the lattice's sites. No other form, such as an interstitial, was searched for. For this record DFT relaxed all but the 24 held atoms of the slab's 120 (Ga₅₃ZnP₅₄H₁₂), in a periodic cell of 11.53 by 10.87 Å at 90° (1.25 nm²) that is 30 Å high.", "dft": "Plane-wave PAW DFT in our DFT code, with a cutoff of 510 eV (around which the plane waves fade out), a 2×2 mesh of k-points shifted from Γ by 0.5 and 0.5 of a step, Gaussian smearing of 0.02 eV and a dipole correction. Structures were converged on r²SCAN+rVV10's own forces, to 0.03 eV/Å unless a doubt says otherwise, by our optimiser, in which a learned potential only chooses the next point. Each energy is then a single point with a search for lower electronic states, magnetic ones included. The values in HSE06-D3(BJ), rev-vdW-DF2 and RPBE are such single points on r²SCAN+rVV10's structures, and not those methods' own minima or saddles. RPBE has no dispersion term, so can put a state that dispersion binds, as it does a large adsorbed molecule, far too high.", "search": "Each slab was relaxed by DFT from the built lattice, with no search for rebuilt forms, so a lower form may exist."}, "known_errors": ["This sort of step missed our check against measurements. Against 6 measured segregation enthalpies on Si(001) and Ge(001), r²SCAN+rVV10 was off by 0.29 eV on average (53% of their mean size), and too low in 4. On the same structures the error was 0.30 eV (53%) in HSE06-D3(BJ), 0.26 eV (47%) in rev-vdW-DF2, 0.28 eV (51%) in RPBE. Of 9 differences over 0.3 eV between those cases, r²SCAN+rVV10 had the right sign in 8, and was off by 0.39 eV (72%) on average. The references are all one laboratory's, from growth that may not have reached equilibrium, and no compound was checked.", "On our structures, mostly of non-metals, VASP's single points repeated 133 of r²SCAN+rVV10's barriers to 0.008 eV on average (1% of their mean size), and 159 reaction energies to 0.012 eV (1%). A finer k-mesh moved such values by under 0.01 eV on average (under 1%), and by 0.17 eV at most.", "Segregation energies can depend more on the k-mesh than that average, where the dopant gives a carrier. A dopant can also give its carrier to the surface's own states, and its energy then needn't have levelled off by the deep reference's layer.", "Energies are electronic ones, extrapolated to no smearing, with no zero-point, thermal or entropy terms and no spin–orbit coupling. They hold for this slab and coverage, and the slab's size wasn't varied for this case."], "values": [{"quantity": "segregation energy to the top atomic layer", "definition": "The neutral slab's energy with the Zn atom there, less that with it in the sixth atomic layer, so it's negative where the shallower site is favoured. There is one Zn atom to 125 Å² of the face, so neither state is the dilute bulk's.", "eV": {"r²SCAN+rVV10": -0.27, "HSE06-D3(BJ)": -0.51, "rev-vdW-DF2": -0.09, "RPBE": -0.12}, "agreement": "The slab's 3 methods with dispersion agree on the sign, and span 0.42 eV, or 156% of r²SCAN+rVV10's value. RPBE, without dispersion, has the same sign as r²SCAN+rVV10."}, {"quantity": "segregation energy to the second atomic layer", "definition": "As for the value before, at this site.", "eV": {"r²SCAN+rVV10": -0.03, "HSE06-D3(BJ)": -0.04, "rev-vdW-DF2": 0.01, "RPBE": 0.01}, "agreement": "The slab's 3 methods with dispersion lie on both sides of zero, and span 0.05 eV."}, {"quantity": "segregation energy to the third atomic layer", "definition": "As for the value before, at this site.", "eV": {"r²SCAN+rVV10": -0.06, "HSE06-D3(BJ)": -0.07, "rev-vdW-DF2": -0.02, "RPBE": 0.0}, "agreement": "The slab's 3 methods with dispersion agree on the sign, and span 0.05 eV."}, {"quantity": "segregation energy to the fourth atomic layer", "definition": "As for the value before, at this site.", "eV": {"r²SCAN+rVV10": -0.02, "HSE06-D3(BJ)": -0.03, "rev-vdW-DF2": -0.01, "RPBE": 0.0}, "agreement": "The slab's 3 methods with dispersion agree on the sign, and span 0.02 eV."}], "notes": ["HSE06-D3(BJ)'s values are less sure, since the program warned of the state “Zn in the second atomic layer”, the state “Zn in the third atomic layer”, the state “Zn in the fourth atomic layer” and the state “Zn in the sixth atomic layer” (gap may close)."], "states": {"about": "All of these are r²SCAN+rVV10's, unless a key names another method. An atom's number is its place in the cell, and a bonded neighbour is any atom within about 1.3 times the sum of the covalent radii, which at a saddle can be a mere contact. Atoms' moments are Hirshfeld's. A slab's gap and edges are those of the whole thin slab at its k-points, surface states and underside included, so they aren't the material's own. Those points omit Γ, so they can overstate even the slab's gap, and serve only to compare states. The dipole is the whole cell's, and is positive where its positive end is on top.", "each": [{"state": "Zn in the top atomic layer", "formula": "Ga₅₃ZnP₅₄H₁₂", "forms_relaxed_by_dft": 1, "bonded_neighbours_Å": {"Zn5": "P2 2.26, P17 2.31, P3 2.35"}, "bader_charges_e": {"Zn5": 0.62}, "moments_muB": {"cell": 1.0, "P3": 0.59}, "gap_eV": {"r²SCAN+rVV10": 0.55, "HSE06-D3(BJ)": 0.97}, "band_edges_from_the_vacuum_eV": {"r²SCAN+rVV10": {"highest_filled": -5.64, "lowest_empty": -5.09}, "HSE06-D3(BJ)": {"highest_filled": -5.84, "lowest_empty": -4.86}}, "dipole_e_Å": -0.24, "positions_Å": "P2 3.75 1.07 22.94; P3 7.66 1.41 22.60; Zn5 5.52 2.33 22.31; P17 5.78 4.00 20.74"}, {"state": "Zn in the second atomic layer", "formula": "Ga₅₃ZnP₅₄H₁₂", "forms_relaxed_by_dft": 1, "bonded_neighbours_Å": {"Zn14": "P22 2.35, P23 2.35, P2 2.38, P26 2.41"}, "bader_charges_e": {"Zn14": 0.64}, "moments_muB": {"cell": 0.98}, "gap_eV": {"r²SCAN+rVV10": 0.07, "HSE06-D3(BJ)": 0.17}, "band_edges_from_the_vacuum_eV": {"HSE06-D3(BJ)": {"highest_filled": -5.99, "lowest_empty": -5.83}}, "dipole_e_Å": -0.42, "positions_Å": "P2 3.84 1.26 22.92; Zn14 3.84 0.02 20.89; P22 1.95 -1.37 20.72; P23 5.74 -1.37 20.72; P26 3.84 1.29 18.85"}, {"state": "Zn in the third atomic layer", "formula": "Ga₅₃ZnP₅₄H₁₂", "forms_relaxed_by_dft": 1, "bonded_neighbours_Å": {"Zn29": "P41 2.34, P26 2.35, P27 2.35, P17 2.36"}, "bader_charges_e": {"Zn29": 0.64}, "moments_muB": {"cell": 0.86}, "gap_eV": {"r²SCAN+rVV10": 0.04, "HSE06-D3(BJ)": 0.12}, "band_edges_from_the_vacuum_eV": {"HSE06-D3(BJ)": {"highest_filled": -5.89, "lowest_empty": -5.77}}, "dipole_e_Å": -0.34, "positions_Å": "P17 5.77 4.07 20.71; P26 3.85 1.30 18.82; P27 7.68 1.30 18.82; Zn29 5.77 2.67 18.81; P41 5.77 4.01 16.89"}, {"state": "Zn in the fourth atomic layer", "formula": "Ga₅₃ZnP₅₄H₁₂", "forms_relaxed_by_dft": 1, "bonded_neighbours_Å": {"Zn38": "P26 2.34, P46 2.34, P47 2.34, P50 2.35"}, "bader_charges_e": {"Zn38": 0.65}, "moments_muB": {"cell": 0.72}, "gap_eV": {"r²SCAN+rVV10": 0.03, "HSE06-D3(BJ)": 0.1}, "band_edges_from_the_vacuum_eV": {"HSE06-D3(BJ)": {"highest_filled": -5.84, "lowest_empty": -5.74}}, "dipole_e_Å": -0.28, "positions_Å": "P26 3.84 1.29 18.82; Zn38 3.84 -0.05 16.90; P46 1.93 -1.41 16.87; P47 5.75 -1.41 16.87; P50 3.84 1.29 14.97"}, {"state": "Zn in the sixth atomic layer", "formula": "Ga₅₃ZnP₅₄H₁₂", "forms_relaxed_by_dft": 1, "bonded_neighbours_Å": {"Zn62": "P50 2.34, P70 2.34, P74 2.35, P71 2.35"}, "bader_charges_e": {"Zn62": 0.65}, "moments_muB": {"cell": 0.63}, "gap_eV": {"r²SCAN+rVV10": 0.02, "HSE06-D3(BJ)": 0.1}, "dipole_e_Å": -0.15, "positions_Å": "P50 3.84 1.29 14.95; Zn62 3.84 -0.05 13.04; P70 1.93 -1.42 13.04; P71 5.75 -1.42 13.04; P74 3.84 1.28 11.11"}]}, "run_times": ["r²SCAN+rVV10 relaxation in our DFT code, with the learned potential PET-MAD choosing the steps, 5 runs (120 atoms): 399 to 1,740 s each on 16 vCPUs (AMD EPYC, Intel Xeon).", "r²SCAN+rVV10 single point in our DFT code, with a search for lower electronic states, 5 runs (120 atoms): 245 to 720 s each on 16 vCPUs (AMD EPYC, Intel Xeon).", "rev-vdW-DF2 single point in our DFT code, with a search for lower electronic states, 5 runs (120 atoms): 161 to 615 s each on 16 vCPUs (AMD EPYC, Intel Xeon).", "RPBE single point in our DFT code, with a search for lower electronic states, 5 runs (120 atoms): 236 to 545 s each on 16 vCPUs (Intel Xeon).", "HSE06-D3(BJ) single point in our DFT code, with a search for lower electronic states, 5 runs (120 atoms): 407 to 858 s each on 32 vCPUs (AMD EPYC, Intel Xeon)."]}